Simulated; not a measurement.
{"series": "The ions of BH₃₋ₙ(NH2)ₙ, in the gas", "what_changes": "the number of H ligands that NH2 replaces, n", "about": "These values are gathered from the members' own records, and the series may have further members that aren't given here. A pair of members is compared in the methods that have both. The methods disagree on it if two put it in opposite orders, each by more than any stated margin, and it's otherwise too close to tell if one is within that margin. Signs are counted likewise. A percentage is null where the mean size is within the margin. Agreement between methods doesn't show that they're right.", "quantities": [{"quantity": "the vertical ionisation energy, in eV", "methods_and_checks": ["Single points in PySCF, in a triple-zeta basis with diffuse functions (quadruple zeta for CCSD(T)), on ωB97X-D3(BJ) structures, with a shared spin–orbit shift and, unless the value is vertical, zero-point energy. A member may never have been made. The check that follows covers only the members that are marked as within it. On 58 measured vertical ionisation energies of main-group molecules (all closed-shell, and mostly halides, hydrides and organics), ωB97M-V is off by a mean of 0.14 eV (1.3%), which passes the limit of 3% that was set beforehand, as do its trends."], "members": [{"member": "BH3", "note": "It's within the check.", "ωB97M-V": 13.18, "PBE0-D3(BJ)": 13.02, "r²SCAN-D4": 12.94, "B2GP-PLYP-D3(BJ)": 13.15, "CCSD(T)": 13.29}, {"member": "BH2(NH2)", "note": "It's within the check.", "ωB97M-V": 11.37, "PBE0-D3(BJ)": 11.28, "r²SCAN-D4": 11.26, "B2GP-PLYP-D3(BJ)": 11.28, "CCSD(T)": 11.37}, {"member": "BH(NH2)2", "note": "It's within the check.", "ωB97M-V": 9.44, "PBE0-D3(BJ)": 9.22, "r²SCAN-D4": 9.08, "B2GP-PLYP-D3(BJ)": 9.4, "CCSD(T)": 9.48}, {"member": "B(NH2)3", "note": "It's within the check.", "ωB97M-V": 9.11, "PBE0-D3(BJ)": 8.84, "r²SCAN-D4": 8.62, "B2GP-PLYP-D3(BJ)": 9.08, "CCSD(T)": 9.21}], "agreement": {"margin": 0.05, "all methods": {"on_each_member's_sign": {"agree": 4, "disagree": 0}, "on_each_pair's_order": {"agree": 6, "disagree": 0}}, "PBE0-D3(BJ) against ωB97M-V": {"on_each_member's_sign": {"agree": 4, "disagree": 0}, "on_each_pair's_order": {"agree": 6, "disagree": 0}, "mean_difference": -0.185, "mean_absolute_difference_as_percent_of_the_mean_size": 1.7, "mean_absolute_difference_in_changes_between_members_as_percent_of_their_mean_size": 4.2}, "r²SCAN-D4 against ωB97M-V": {"on_each_member's_sign": {"agree": 4, "disagree": 0}, "on_each_pair's_order": {"agree": 6, "disagree": 0}, "mean_difference": -0.3, "mean_absolute_difference_as_percent_of_the_mean_size": 2.8, "mean_absolute_difference_in_changes_between_members_as_percent_of_their_mean_size": 8.9}, "B2GP-PLYP-D3(BJ) against ωB97M-V": {"on_each_member's_sign": {"agree": 4, "disagree": 0}, "on_each_pair's_order": {"agree": 6, "disagree": 0}, "mean_difference": -0.0475, "mean_absolute_difference_as_percent_of_the_mean_size": 0.4, "mean_absolute_difference_in_changes_between_members_as_percent_of_their_mean_size": 1.3}, "CCSD(T) against ωB97M-V": {"on_each_member's_sign": {"agree": 4, "disagree": 0}, "on_each_pair's_order": {"agree": 6, "disagree": 0}, "mean_difference": 0.0625, "mean_absolute_difference_as_percent_of_the_mean_size": 0.6, "mean_absolute_difference_in_changes_between_members_as_percent_of_their_mean_size": 2.8}}}, {"quantity": "the adiabatic ionisation energy, in eV", "methods_and_checks": ["Single points in PySCF, in a triple-zeta basis with diffuse functions (quadruple zeta for CCSD(T)), on ωB97X-D3(BJ) structures, with a shared spin–orbit shift and, unless the value is vertical, zero-point energy. A member may never have been made. Each ion has the lowest form that any start reached. Other isomers weren't searched for, and may lie lower. The check that follows covers only the members that are marked as within it. On 34 measured adiabatic ionisation energies of main-group molecules (mostly small hydrides, halides and alkyls, and none of Ga, In, Sn or Zn), ωB97M-V is off by a mean of 0.16 eV (1.6%), which passes the limit of 3% that was set beforehand, as do its trends."], "members": [{"member": "BH3", "note": "It's within the check.", "ωB97M-V": 11.87, "PBE0-D3(BJ)": 11.75, "r²SCAN-D4": 11.71, "B2GP-PLYP-D3(BJ)": 11.86, "CCSD(T)": 11.98}, {"member": "BH2(NH2)", "ωB97M-V": 10.43, "PBE0-D3(BJ)": 10.3, "r²SCAN-D4": 10.18, "B2GP-PLYP-D3(BJ)": 10.43, "CCSD(T)": 10.54}, {"member": "BH(NH2)2", "ωB97M-V": 9.34, "PBE0-D3(BJ)": 9.14, "r²SCAN-D4": 9.0, "B2GP-PLYP-D3(BJ)": 9.31, "CCSD(T)": 9.38}, {"member": "B(NH2)3", "ωB97M-V": 8.98, "PBE0-D3(BJ)": 8.73, "r²SCAN-D4": 8.57, "B2GP-PLYP-D3(BJ)": 8.95, "CCSD(T)": 9.08}], "agreement": {"margin": 0.05, "all methods": {"on_each_member's_sign": {"agree": 4, "disagree": 0}, "on_each_pair's_order": {"agree": 6, "disagree": 0}}, "PBE0-D3(BJ) against ωB97M-V": {"on_each_member's_sign": {"agree": 4, "disagree": 0}, "on_each_pair's_order": {"agree": 6, "disagree": 0}, "mean_difference": -0.175, "mean_absolute_difference_as_percent_of_the_mean_size": 1.7, "mean_absolute_difference_in_changes_between_members_as_percent_of_their_mean_size": 4.7}, "r²SCAN-D4 against ωB97M-V": {"on_each_member's_sign": {"agree": 4, "disagree": 0}, "on_each_pair's_order": {"agree": 6, "disagree": 0}, "mean_difference": -0.29, "mean_absolute_difference_as_percent_of_the_mean_size": 2.9, "mean_absolute_difference_in_changes_between_members_as_percent_of_their_mean_size": 8.6}, "B2GP-PLYP-D3(BJ) against ωB97M-V": {"on_each_member's_sign": {"agree": 4, "disagree": 0}, "on_each_pair's_order": {"agree": 6, "disagree": 0}, "mean_difference": -0.0175, "mean_absolute_difference_as_percent_of_the_mean_size": 0.2, "mean_absolute_difference_in_changes_between_members_as_percent_of_their_mean_size": 1.1}, "CCSD(T) against ωB97M-V": {"on_each_member's_sign": {"agree": 4, "disagree": 0}, "on_each_pair's_order": {"agree": 6, "disagree": 0}, "mean_difference": 0.09, "mean_absolute_difference_as_percent_of_the_mean_size": 0.9, "mean_absolute_difference_in_changes_between_members_as_percent_of_their_mean_size": 2.3}}}, {"quantity": "the peak of the total cross section for ionisation by electrons, in Å²", "methods_and_checks": ["The binary-encounter-Bethe (BEB) model, on PySCF's Hartree–Fock orbitals with its threshold moved to DFT's ionisation energy, or on G₀W₀'s levels from ωB97X-D3(BJ). Both have core potentials beyond Ne. On 13 measured peak cross sections of main-group molecules (etchants, CO2 and halides of Si, Ga, Ge and Sn), BEB on Hartree–Fock's levels is off by a mean of 1.54 Å² (20.6%), and it misses the limits that were set beforehand (20% in values, 50% in their differences, and 85% of those with the right sign). On those 13, BEB on G₀W₀'s levels is off by 22.7%, and misses the limits too. On 7 more (alcohols, oxides of nitrogen and C2H2), which are too few to judge, the two are off by 12.5% and 20.6%, or 16.1% and 19.5% with a rough value for SiMe4."], "members": [{"member": "BH3", "BEB on Hartree–Fock's levels": 3.24, "BEB on G₀W₀'s levels": 3.23}, {"member": "BH2(NH2)", "BEB on Hartree–Fock's levels": 5.07, "BEB on G₀W₀'s levels": 5.37}, {"member": "BH(NH2)2", "BEB on Hartree–Fock's levels": 7.26, "BEB on G₀W₀'s levels": 7.86}, {"member": "B(NH2)3", "BEB on Hartree–Fock's levels": 9.76, "BEB on G₀W₀'s levels": 10.5}], "agreement": {"BEB on G₀W₀'s levels against BEB on Hartree–Fock's levels": {"on_each_member's_sign": {"agree": 4, "disagree": 0}, "on_each_pair's_order": {"agree": 6, "disagree": 0}, "mean_difference": 0.408, "mean_absolute_difference_as_percent_of_the_mean_size": 6.5, "mean_absolute_difference_in_changes_between_members_as_percent_of_their_mean_size": 11.7}}}, {"quantity": "the mean static electronic polarisability, in Å³", "methods_and_checks": ["ωB97M-V without its VV10 term, in PySCF, with all electrons in x2c-TZVPPall and diffuse functions. The polarisability is the electronic part alone, from the dipole in small static fields. The check that follows covers only the members that are marked as within it. On 16 measured polarisabilities (of hydrides, halides, three metallocenes and OsO4), ωB97M-V is off by a mean of 0.31 Å³ (3.6%), which passes the limit of 6% that was set beforehand, as do its trends."], "members": [{"member": "BH3", "ωB97M-V": 2.6}, {"member": "BH2(NH2)", "ωB97M-V": 3.96}, {"member": "BH(NH2)2", "ωB97M-V": 5.24}, {"member": "B(NH2)3", "ωB97M-V": 6.4}]}]}